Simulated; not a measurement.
{"formula": "NaAm3I8", "space_group": "R-3m", "property": "magnetic ground state among collinear orders", "method": {"name": "r²SCAN+rVV10", "program": "dft", "known_error": "On compounds of Ce, Yb and the actinides in our tests, it told rightly whether a magnet has a net moment or is an antiferromagnet in 29 of 41, and gave moments to 30 of 43 that have no magnetic order."}, "notes": ["The moments are spins alone, and a site's is that within a sphere whose radius is about 0.4 of its atom's shortest bond.", "A label such as I2 counts that element's sites, in the structure's order.", "The values with spin–orbit coupling rest on a further run, with no atom moved and the spins started along c. All the others leave it out.", "The polarisation is averaged over about 0.1 eV.", "Nearly all the compounds of Am from which the hull is built are copies of like elements' compounds, so a missing competing phase is likelier than usual.", "A partly filled 5f shell has several states in r²SCAN, and a calculation can end in one that is up to 0.1 eV per atom above the lowest, with another gap and another ranking of the magnetic orders. In our tests, r²SCAN's volumes for metals with moments on americium ran from 4 to 15% too large. In our tests against measurement, r²SCAN bound trivalent americium too weakly, by about 0.8 eV for each Am atom, and tetravalent by 0.4. So it can make americium divalent where it really isn't.", "The moments on americium are the spins alone, without the orbital moment. In trivalent americium, the usual kind, the orbital moment cancels the spin, so americium may really have no moment.", "Without a U, r²SCAN+rVV10 can turn an insulating oxide or halide with moments into a metal.", "r²SCAN+rVV10 can give a metal moments that are too large, or that the real one lacks, and can choose the wrong order."], "caution": "Some of these results are doubtful; see the notes after them.", "values": {"magnetic_order": "ferromagnetic", "kind_of_order_is_decided_in_this_method": false, "net_moment_μB_per_formula_unit": 20.0, "magnetisation_T": 0.47, "site_moments_μB": {"Am": 6.48, "I2": -0.04, "I1": -0.05}, "spin_polarisation_at_fermi_level_percent": 100, "whole_band_gap_of_the_insulating_spin_eV": 4.0, "with_spin_orbit": {"sizes_of_spin_moments_μB": {"Am": 6.3}, "net_spin_moment_μB_per_formula_unit": 19.58}, "without_it_on_the_same_k_points": {"sizes_of_spin_moments_μB": {"Am": 6.48}, "net_spin_moment_μB_per_formula_unit": 20.0}, "list_of_orders": [{"order": "parallel spins", "energy_meV_per_magnetic_atom": 0}, {"order": "spins opposed in none of the Am–Am pairs at 4.54 Å and all at 7.50 Å", "energy_meV_per_magnetic_atom": 0.6}, {"order": "spins opposed in 1/3 of the Am–Am pairs at 4.54 Å and 2/3 at 7.50 Å", "energy_meV_per_magnetic_atom": 9.5}, {"order": "spins opposed in 1/3 of the Am–Am pairs at 4.54 Å and 5/6 at 7.50 Å", "energy_meV_per_magnetic_atom": 14.6}]}, "structure": {"cell": {"a": 9.07, "c": 21.092}, "sites": [["Na", "3a", 0, 0, 0], ["Am", "9e", 0.5, 0, 0], ["I", "6c", 0, 0, 0.2451], ["I", "18h", 0.166, 0.834, 0.5815]], "relaxed_in": "r²SCAN+rVV10", "starting_structure": "a guess, made by putting other elements into another crystal's structure, with its cell estimated from like compounds, by learned potentials and a fit to DFT's volumes"}, "ground_state": {"method": "r²SCAN+rVV10", "program": "dft", "energy_above_hull_meV_per_atom": 0}, "notes_on_the_results": {"notes": ["By their coarse meshes of k-points, the list's energies can be several meV off.", "The crystal's relaxation began in space group C2/m with 12 atoms in the primitive cell, and ended within 0.03 Å of the higher symmetry of space group R-3m.", "The magnetic order is undecided, since the lowest states are too close to rank with confidence. One of them has opposed spins and no net moment, and the values are for another.", "This is the lowest state found from six collinear starts. The list's distances and energies, per Am, are from rougher runs with fewer k-points, on the structure relaxed from parallel spins. With the two compared states relaxed and with the full k-points, the best other state lies 0.5 meV per Am higher. The list leaves out further states, from +21 up.", "The ground state's Fermi level lies about 0.1 eV below a gap of about 1.4 eV, with 1 hole between them for every 12 atoms. It is a half-metal, with its gap in the minority spin. DFT can miss strong correlation in the 5f bands of americium, so the real states at the Fermi level may be quite different.", "Spin–orbit coupling takes the ground state's density of states at the Fermi level from 0.79 to 1.45 per eV per atom. So large a change may come from a sharp peak, and is then unreliable."]}}